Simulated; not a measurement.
{"formula": "In3Ga2F9", "space_group": "R-3c", "property": "effective masses", "method": {"name": "r²SCAN without spin–orbit coupling or phonons, as the bare bands' conductivity masses, averaged over each edge's carriers at 300 K", "program": "The DFT code and BoltzTraP2 26.3.1", "known_error": "We have no test on bands as narrow as its holes', whose masses depend strongly on the functional, and whose real carriers often hop as small polarons, while in our tests the electrons' masses of 12 semiconductors were 8% off HSE06's."}, "notes": ["A carrier's mass is the harmonic mean over directions.", "The distance to the next band is the least at one k-point, among the states within 0.1 eV of the edge.", "Spin–orbit coupling on its heavy atoms can change the masses markedly.", "Coordinates of k are in the reciprocal axes of the conventional cell.", "The remaining notes are on the crystal's structure and ground state.", "The gap of a halide in r²SCAN is typically 25 to 35% too narrow, by our tests."], "values": {"electron_mass_mₑ": 0.54, "electron_masses_by_direction_mₑ": {"in the ab plane": 0.46, "along c": 0.82}, "electron_density_of_states_mass_mₑ": 0.86, "effective_density_of_conduction_states_at_300_K_per_cm3": 2e+19, "conduction_bottom_at": "near k = (0, 0, 0.99)", "distance_to_the_next_conduction_band_eV": 0.3, "hole_mass_mₑ": 5.6, "hole_masses_by_direction_mₑ": {"in the ab plane": 4.4, "along c": 11}, "hole_density_of_states_mass_mₑ": 9.2, "effective_density_of_valence_states_at_300_K_per_cm3": 7.1e+20, "valence_top_at": "Γ", "distance_to_the_next_valence_band_eV": 0.0}, "structure": {"cell": {"a": 10.556, "c": 14.336}, "sites": [["In", "18e", 0.3772, 0, 0.25], ["Ga", "12c", 0, 0, 0.1531], ["F", "18e", 0.8652, 0, 0.25], ["F", "36f", 0.0165, 0.1603, 0.0912]], "relaxed_in": "r²SCAN", "starting_structure": "a calculated one from the Alexandria database"}, "ground_state": {"method": "r²SCAN", "program": "dft", "energy_above_hull_meV_per_atom": 67, "magnetic_order": "none"}, "notes_on_the_results": {"notes": ["Two bands meet at the valence top, to within 5 meV."]}, "run_times": {"this_property": ["r²SCAN single point with band energies, 6 runs (28 atoms, 3×3×3 k-mesh): from 9 s (bands at 19 k-points) to 48 s (bands at 320 k-points) on 16 vCPUs (AMD EPYC), summing to 2.7 min.", "r²SCAN single point with band energies (28 atoms, 3×3×3 k-mesh, bands at 1 k-point): 12 s on 4 vCPUs (AMD EPYC).", "BoltzTraP2, band interpolation and Boltzmann transport (28 atoms, 7 bands, 403 irreducible k-points): 10 s on 4 vCPUs (Intel Xeon).", "Together these used 45 vCPU-minutes."]}}